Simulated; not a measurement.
{"formula": "CrNi2Rh5", "space_group": "I4/mmm", "property": "magnetic ground state among collinear orders", "method": {"name": "r²SCAN", "program": "dft", "known_error": "On metals of V to Ni other than oxides and halides in our tests, it told rightly whether a magnet has a net moment or is an antiferromagnet in 82 of 96, made strong magnets' net moments 14% too large on average, and gave moments to 13 of 22 that have no magnetic order. Its competing phases and elements may have used any of our builds. Put on one zero, their energies agreed within 0.13 meV per atom in nine of ten, but about one magnetic run in fifty ended in another state."}, "notes": ["The moments are spins alone, and a site's is that within a sphere whose radius is about 0.4 of its atom's shortest bond.", "A label such as Rh1 counts that element's sites, in the structure's order.", "Moments that are too large can reverse the polarisation's sign, as they do in iron.", "r²SCAN puts the magnetic metals Cr, Fe and Co too low in energy beside many of their compounds, so one that has been made can seem unstable, most of all where that element is among its competing phases.", "In our tests r²SCAN made most magnetic metals' net moments too large, a few by over half. A weak moment can be several times too large, and even a large one may not be real."], "caution": "Some of these results are doubtful; see the notes after them.", "structure": {"cell": {"a": 3.76, "c": 14.654}, "sites": [["Cr", "2a", 0, 0, 0], ["Ni", "4e", 0, 0, 0.2504], ["Rh", "2b", 0, 0, 0.5], ["Rh", "8g", 0, 0.5, 0.1284]], "relaxed_in": "r²SCAN", "starting_structure": "a calculated one from the Alexandria database"}, "values": {"magnetic_order": "ferrimagnetic", "kind_of_order_is_decided_in_this_method": true, "net_moment_μB_per_formula_unit": 0.86, "magnetisation_T": 0.097, "site_moments_μB": {"Cr": -2.69, "Ni": 0.9, "Rh1": 0.21, "Rh2": 0.47}, "spin_polarisation_at_fermi_level_percent": -46, "list_of_orders": [{"order": "parallel spins on Cr with Ni opposed", "energy_meV_per_magnetic_atom": 0}, {"order": "spins opposed in half of the Ni–Ni pairs at 2.66 Å, all of the Cr–Ni pairs at 3.67 Å and none of the Cr–Cr pairs at 3.76 Å (0.4 to 0.9 μB on Ni)", "energy_meV_per_magnetic_atom": 34}, {"order": "spins opposed in half of the Ni–Ni pairs at 2.66 Å, none of the Cr–Ni pairs at 3.67 Å and all of the Cr–Cr pairs at 3.76 Å", "energy_meV_per_magnetic_atom": 47}, {"order": "spins opposed in all of the Ni–Ni pairs at 2.66 Å, all of the Cr–Ni pairs at 3.67 Å and none of the Cr–Cr pairs at 3.76 Å (0.4 μB on Ni)", "energy_meV_per_magnetic_atom": 71}]}, "ground_state": {"method": "r²SCAN", "program": "dft", "energy_above_hull_meV_per_atom": 25}, "notes_on_the_results": {"notes": ["By their coarse meshes of k-points, the list's energies can be several meV off.", "The polarisation is averaged over about 0.1 eV, and is negative since it favours the minority spin.", "Spins are parallel out to 2.66 Å, and opposed in all of the Cr–Ni pairs at 3.67 Å and in none of the Cr–Cr pairs at 3.76 Å.", "This is the lowest state found from seven collinear starts. The list's distances and energies, per Cr or Ni atom, are from rougher runs with fewer k-points, on the structure relaxed from parallel spins. With the two compared states relaxed and with the full k-points, the best other state of short period whose large spins aren't parallel (spins opposed in half of the Ni–Ni pairs at 2.66 Å, none of Cr–Ni at 3.67 Å and all of Cr–Cr at 3.76 Å) lies 47 meV per Cr or Ni atom higher. An order that turns over less often, as with two layers up and two down, or unevenly, as with one spin in four, lies closer to parallel spins, at +34 meV per Cr or Ni atom in the rougher runs, but isn't counted as the best other state. The list leaves out further states, from +70 up."]}}